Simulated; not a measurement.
{"step": "Ru(CO)5* → Ru(CO)4* + CO*", "covered_by": "Ru*, 36 in the cell, or 22.3 a nm²", "face": "RuAl(100)", "about": "Part of a network of reactions for the thermal atomic layer deposition of RuAl on itself. The slab was cut from the crystal at rev-vdW-DF2's lattice (a = 2.993 Å), and is 8.8 Å thick, with its lowest 57% of atoms held and Al outermost. In rev-vdW-DF2 it had the lowest surface energy of 8 endings of 5 low-index faces that aren't polar, each in its smallest cell, at chemical potentials midway between those of the film's equilibria with its two neighbouring solids. In rev-vdW-DF2's tests of this slab with Cl, CO and an adatom, a finer k-mesh than the energies' moved an energy of adsorption by up to 0.02 eV (0.9%), a wider cell (where the site was the same) by 0.02 eV (0.9%), and more held layers by 0.02 eV (1.2%), where the percentages are of those energies' mean size.", "method": "Plane-wave PAW DFT in our DFT code. rev-vdW-DF2 made the structures and vibrations, from starts that learned potentials proposed, and r²SCAN+rVV10, optB88-vdW and RPBE are single points on those structures. optB88-vdW is close kin to rev-vdW-DF2, so their agreement shows little. RPBE has no dispersion, so it binds large fragments too weakly, to the slab and to each other. A star marks what is adsorbed. Energies are electronic, with no zero-point energy unless they say so. PET-MAD ran with D3 dispersion. The slab is Al72Ru54, with its lowest 72 atoms held, in a cell of 1.61 nm² by 30 Å, with a dipole correction. Its k-mesh is 2×2 shifted for structures and 3×3 for energies, which are extrapolated from a Gaussian smearing of 0.2 eV. Each energy had a search for lower electronic states. rev-vdW-DF2's also tested for a magnet, and the other methods have spin only where it found one. In a bond or a structure the slab's atoms are marked (s) and the layer's (l), and z is from the slab's highest atom under the layer alone. Atoms count as bonded within 1.22 times the sum of their covalent radii plus 0.1 Å, and hollows of different stacking aren't told apart. Wavenumbers are with the slab held still, so by the reduced mass the stretch of a bond to one of its atoms is too low, by up to about half where that atom is much the lighter. The layer is held still too, so the stretch of a heavy atom's bond to one of its light atoms can be several times too low. The layer serves as the surface. Its atoms stay near their places in the lowest arrangement found in which all touch the slab, and none of the slab's moves by over about 1.8 Å. Each energy is taken against that layer alone. Whatever the equation names is added to the whole layer. Whether such a layer would form, or last at a process's temperature, isn't tested here. Each reactant and product is at its lowest found, in a cell of its own with the whole layer.", "the_layer_alone_in_rev-vdW-DF2": {"copies_by_their_bonds": {"Ru to 4 Al and 1 Ru": 18, "Ru to 1 Al": 10, "no bond to the slab": 8}, "contacts_of_bonding_length_between_copies": {"Ru–Ru": 124}}, "search": "The learned potential PET-MAD began 18 scans and 40 guesses with the bonds half made, and refined the lowest. DFT tried 3 of its lowest paths, and a lower one may exist. Moves between sites are taken to be faster than the step.", "known_errors": ["Against 15 barriers of small molecules on Ru, Rh, Ir and NiAl, derived from measurements (three are those of functionals that match molecular beams, one of them RPBE), the mean absolute error was 0.41 eV (46% of the mean size) in rev-vdW-DF2, 0.50 (55%) in r²SCAN+rVV10, 0.35 (39%) in optB88-vdW and 0.16 (18%) in RPBE. On average rev-vdW-DF2 put the 7 from the gas 0.56 eV (77%) too low, the 5 splittings on the surface 0.29 eV (31%) too low and the 3 recombinations 0.28 eV (22%) too high. In rev-vdW-DF2, 29 differences between them of over 0.2 eV (0.87 on average) were 58% off, and 86% had the right sign. So rev-vdW-DF2 missed our pass mark (0.2 eV and 25%, with differences under 50% off and 85% right in sign). RPBE met it. Trends between faces are barely tested. No measured case had a halogen, a precursor or a large ligand, or was on Mo or a silicide.", "In all 26 whole reactions that were checked against tabulated enthalpies (of metal halides, carbonyls and RuO₄), all four methods put the way from the gaseous precursor to the film too far uphill, by a mean 1.6 to 1.9 eV a molecule (47% to 57% of the mean size). Their spread doesn't show this error, and how it's shared among the steps is unknown.", "That check is of clean faces. Among spectators only two values were checked, water's binding among O on Ru and CO's barrier to burning among O on Rh (with 0.44 of a layer, against the measured 0.5), and the mean absolute error was 0.18 eV (20% of the mean size) in rev-vdW-DF2, 0.33 (37%) in r²SCAN+rVV10, 0.18 (21%) in optB88-vdW and 0.27 (30%) in RPBE. These are too few for a pass.", "A lower arrangement may exist. A fragment that is no step's reactant has seldom had such a start.", "Of 161 random states and tops on covered faces, a search twice as long from another seed found one lower by over 0.1 eV for 29 (18%), by 1.12 eV at most, and only a higher one for 25. It found one for 1 of the 2 that had none.", "In 14 random cases with no spin in the narrower cells, VASP's r²SCAN+rVV10 gave the saddles' heights over their two ends within 0.008 eV of this program's on average (1.0% of their mean size), and 0.04 eV at worst."], "outcome": "In DFT a rough band between a minimum of the reactants and one of the products showed no saddle above both, so the top is the highest minimum on it.", "top_above_the_reactants_eV": {"covered": {"rev-vdW-DF2": 0.12, "r²SCAN+rVV10": 0.05, "optB88-vdW": 0.12, "RPBE": 0.25, "range": "0.20 eV, 148% of their mean size (0.07 eV without RPBE)"}, "clean": {"rev-vdW-DF2": 0.28, "r²SCAN+rVV10": 0.5, "optB88-vdW": 0.13, "RPBE": -0.24}}, "top_above_the_free_molecule_eV": {"covered": {"rev-vdW-DF2": -5.75, "r²SCAN+rVV10": -6.08, "optB88-vdW": -5.65, "RPBE": -3.89, "range": "2.19 eV, 41% of their mean size (0.43 eV without RPBE)", "signs": "agree"}, "clean": {"rev-vdW-DF2": -1.9, "r²SCAN+rVV10": -1.81, "optB88-vdW": -2.03, "RPBE": -0.65}}, "rise_of_the_top_from_the_clean_face_eV": {"rev-vdW-DF2": -3.85, "r²SCAN+rVV10": -4.27, "optB88-vdW": -3.62, "RPBE": -3.24, "range": "1.03 eV, 28% of their mean size (0.65 eV without RPBE)", "signs": "agree"}, "rates": {"about": "By transition-state theory, at kT/h over the highest in free energy of the top and the two sides, with no tunnelling, diffusion or count of equivalent paths. Where two fragments meet, a constant is per site, and is to be multiplied by both coverages. The adsorbate's atoms vibrate harmonically on a rigid slab, with imaginary modes and those under 50 cm⁻¹ raised to that, which understates the entropy of what is loosely bound. They leave out the layer's own vibrations and the entropy of its arrangements. The products apart have no energy here, so no rise to them is counted.", "°C": [200, 300, 400], "forward": {"rev-vdW-DF2_zero_point_change_to_the_top_eV": -0.01, "rev-vdW-DF2_prefactor_over_the_top_at_300_°C_per_s": "5.9e+12", "log10_rate_constant_per_s": {"rev-vdW-DF2": [11.5, 11.8, 12.0], "r²SCAN+rVV10": [12.3, 12.4, 12.5], "optB88-vdW": [11.5, 11.8, 12.0], "RPBE": [10.1, 10.6, 11.0], "range": [2.2, 1.8, 1.5], "range_without_RPBE": [0.8, 0.6, 0.5]}}, "from_the_gas": {"about": "Of an ideal gas that is trapped at every collision, and then either leaves or takes this step, on 15 sites a nm².", "collisions_per_site_and_s_at_10_Pa": [5200.0, 4700.0, 4400.0], "log10_chance_per_collision": {"rev-vdW-DF2": [0.0, 0.0, 0.0], "r²SCAN+rVV10": [0.0, 0.0, 0.0], "optB88-vdW": [0.0, 0.0, 0.0], "RPBE": [0.0, 0.0, 0.0], "range": [0.0, 0.0, 0.0], "range_without_RPBE": [0.0, 0.0, 0.0]}}}, "in_rev-vdW-DF2": {"apart": {"Ru(CO)5*": "Ru to 4 Ru; C to 1 Ru (×4)"}, "along_the_path": {"before": {"eV_against_the_top_on_the_structures_mesh": 0.0, "parting_Ru1–C4_Å": 2.11, "bonded": "Ru to 4 Ru; C to 1 Ru (×4); O to 1 Ru"}, "top": {"eV_against_the_top_on_the_structures_mesh": 0.0, "parting_Ru1–C4_Å": 2.11, "bonded": "Ru to 4 Ru; C to 1 Ru (×4); O to 1 Ru"}, "after": {"eV_against_the_top_on_the_structures_mesh": -0.32, "parting_Ru1–C4_Å": 3.27, "bonded": "Ru to 4 Ru; C to 1 Ru (×4); O to 1 Ru (×2)"}}, "at_the_top": {"bonds_to_the_slab_Å": {"Ru1–Ru(l)": [2.72, 2.85, 2.87, 2.91], "C4–Ru(l)": [2.03], "C6–Ru(l)": [2.04], "C8–Ru(l)": [2.02], "C10–Ru(l)": [1.98], "O11–Ru(l)": [2.33]}, "own_bonds_Å": {"Ru1–C2": 1.91, "C2–O3": 1.15, "Ru1–C4": 2.11, "C4–O5": 1.18, "Ru1–C6": 2.12, "C6–O7": 1.18, "Ru1–C8": 2.16, "C8–O9": 1.18, "Ru1–C10": 2.06, "C10–O11": 1.22}, "bader_charge_e": -0.96, "bader_charges_e": {"Ru1": 0.59, "C2": 1.01, "O3": -1.08, "C4": 0.75, "O5": -1.09, "C6": 0.74, "O7": -1.07, "C8": 0.75, "O9": -1.08, "C10": 0.61, "O11": -1.09}, "work_function_eV": {"the_layer_alone": 5.03, "with_it": 5.61}, "moment_of_the_cell_μB": {"the_layer_alone": 4.89, "with_it": 0.41}, "wavenumbers_cm-1": "43 46 57 58 69 90 98 114 154 171 198 208 229 232 251 302 356 376 379 385 404 413 428 454 462 514 535 595 1543 1769 1788 1810 2041", "sum_of_the_atoms_moments_without_their_signs_μB": {"about": "Some moments are opposed, so a change in the cell's moment may be one of their order.", "the_layer_alone": 4.9, "with_it": 4.7}, "structure_Å": "Ru1 0.00 0.00 4.94; C2 0.13 0.08 6.84; O3 0.22 0.14 7.99; C4 -0.31 2.09 4.90; O5 -0.52 2.95 5.67; C6 -2.11 0.03 5.15; O7 -2.92 0.11 6.01; C8 0.00 -2.15 5.17; O9 0.07 -2.90 6.07; C10 2.02 0.41 4.79; O11 2.95 1.08 5.21; Ru(l) -0.29 1.93 2.87; Ru(l) 1.85 -0.43 3.00; Ru(l) -0.25 -2.24 3.17; Ru(l) -2.26 -0.14 3.12; Ru(l) 3.97 1.38 3.14"}}, "notes": ["Where a top lies below the reactants or the products, the barrier is only the rise to the higher of those."], "doubts": ["Some of these results are doubtful; see the notes after them."], "notes_on_the_results": {"doubts": ["Ru(CO)5* had the program's warning on its electronic state: changed order.", "In rev-vdW-DF2 3 of 4 starts of Ru(CO)5* didn't stay as they were. The lowest of those became Ru(CO)4* + CO*, 0.80 eV below the given state, which may be short-lived.", "On PET-MAD 82 of 112 starts of Ru(CO)5* broke up, so it may split as it lands. Its state is only the lowest that stayed whole.", "The top had the program's warning on its electronic state: changed order, unconfirmed state.", "The layer alone has a moment in r²SCAN+rVV10 and RPBE that differs from rev-vdW-DF2's by over 2 μB, so that energy may include the slab's own magnetism."]}, "run_times": ["a search for a fragment's layers with the learned potential PET-MAD (164 atoms): 3,886 s on 16 vCPUs (AMD EPYC).", "anneals by molecular dynamics, and relaxations with a learned potential, and not DFT (162 atoms): 92 s on one shared H100.", "relaxations with a learned potential, and not DFT (162 atoms): 1 s on one shared H100.", "rev-vdW-DF2 relaxation of a slab in our DFT code, 3 runs (162 atoms): 983 to 1,100 s each on 16 vCPUs (AMD EPYC, Intel Xeon).", "rev-vdW-DF2 single point on a slab in our DFT code, with a search for lower electronic states, 3 runs (162 to 173 atoms): 1,925 to 6,547 s each on 32 vCPUs (Intel Xeon).", "a search for a fragment's poses with the learned potential PET-MAD (173 atoms): 3,516 s on 16 vCPUs (AMD EPYC).", "a search for a step's saddles with the learned potential PET-MAD (173 atoms): 1,638 s on 16 vCPUs (Intel Xeon).", "rev-vdW-DF2 search for a saddle and its ends in our DFT code, with the learned potential PET-MAD choosing the steps (173 atoms): 34,646 s on 16 vCPUs (Intel Xeon).", "r²SCAN+rVV10 single point on a slab in our DFT code, with a search for lower electronic states, 2 runs (162 to 173 atoms): 793 to 2,716 s each on 32 vCPUs (AMD EPYC, Intel Xeon).", "optB88-vdW single point on a slab in our DFT code, with a search for lower electronic states, 2 runs (162 to 173 atoms): 394 to 4,405 s each on 32 vCPUs (AMD EPYC, Intel Xeon).", "RPBE single point on a slab in our DFT code, with a search for lower electronic states, 2 runs (162 to 173 atoms): 288 to 515 s each on 32 vCPUs (AMD EPYC).", "rev-vdW-DF2 single point on a slab in our DFT code, with a search for lower electronic states (162 atoms): 804 s on 16 vCPUs (Intel Xeon).", "rev-vdW-DF2 force constants of an adsorbate by finite differences in our DFT code, 2 runs (173 atoms): 3,168 to 5,239 s each on 16 vCPUs (AMD EPYC, Intel Xeon)."]}